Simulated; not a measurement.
{"formula": "La3CoSi2", "space_group": "Pnma", "property": "altermagnetism and spin splitting", "method": {"name": "r²SCAN", "program": "dft", "known_error": "Its classing of a given order agreed with a second analysis for all 137 antiferromagnets in our tests, so it is as sure as the calculated order and structure."}, "notes": ["The remaining notes are on the crystal's structure and ground state.", "r²SCAN puts the magnetic metals Cr, Fe and Co too low in energy beside many of their compounds, so one that has been made can seem unstable, most of all where that element is among its competing phases.", "r²SCAN can give a metal moments that are too large, or that the real one lacks, and can choose the wrong order."], "caution": "Some of these results are doubtful; see the notes after them.", "structure": {"cell": {"a": 12.116, "b": 4.306, "c": 11.714}, "sites": [["La", "4c", 0.0592, 0.25, 0.1255], ["La", "4c", 0.2176, 0.25, 0.799], ["La", "4c", 0.3827, 0.25, 0.0578], ["Co", "4c", 0.1298, 0.25, 0.3613], ["Si", "4c", 0.2965, 0.25, 0.4881], ["Si", "4c", 0.4673, 0.25, 0.817]], "relaxed_in": "r²SCAN", "starting_structure": "a calculated one from the Alexandria database"}, "values": {"is_altermagnet": false, "largest_spin_moment_within_a_sphere_μB": 1.1, "best_other_order_less_best_altermagnet_meV_per_magnetic_atom": -1.9}, "ground_state": {"method": "r²SCAN", "program": "dft", "energy_above_hull_meV_per_atom": 29, "magnetic_order": "antiferromagnetic", "kind_of_order_is_decided_in_this_method": false}, "notes_on_the_results": {"notes": ["In the calculated order, spins are parallel out to 5.01 Å, and opposed in half of the Co–Co pairs at 6.60 Å and in half at 6.89 Å. The real crystal's pattern can be another.", "It isn't an altermagnet, since a translation takes one spin's atoms to the other's, which makes the two spins' bands the same at every k-point. Of the orders that were searched, the best altermagnet lies within 4 meV per Co of it, which is too close to rank. That compares the best order of each sort on the structure and k-points of the search's rougher runs, and so leaves out what each gains by relaxing.", "The remaining notes are on the crystal's structure and ground state.", "The magnetic order is undecided, since the lowest states are too close to rank with confidence."]}}